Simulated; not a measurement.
{"subject": "Diffusion of one Sn adatom on diamond(111), with one H on each top C atom", "series": ["Adatoms on diamond(111), with one H on each top C atom, in which the adatom changes"], "substrate": "The cell has C₉₆H₃₂ and one adatom, in 10.06 × 10.06 Å at 120°, and is 22.3 Å high. The slab was cut from the bulk crystal, with 3 bilayers and an H-capped back. The lowest bilayer and its H are held. Its lattice constants are r²SCAN+rVV10's. The clean slab was relaxed in each semilocal method, also from one random shake, which found nothing lower by over 0.02 eV.", "method": {"r²SCAN+rVV10": "Plane-wave PAW in the DFT code, with a cutoff of 510 eV (the middle of a smooth one), 2 × 2 k-points centred on Γ, Gaussian smearing of 0.01 eV extrapolated to zero, and a dipole correction. Spin is collinear, with a free moment. Each site and saddle is converged to 0.03 eV/Å on DFT's own forces, and each saddle's DFT curvature along its path is negative or nearly zero, unless a doubt says otherwise. Forces had an SCF tolerance of 1e-6 eV an atom, which is looser than the default. Each energy had the default, and the program's search for lower electronic states.", "rev-vdW-DF2": "Converged in the same way in the same cell, with a cutoff of 510 eV. r²SCAN+rVV10's points didn't give its barriers, so it had a search of its own, from those paths.", "PBEsol": "Converged in the same way in the same cell, with a cutoff of 510 eV. Its points began at r²SCAN+rVV10's, and it had no search of its own for other sites or paths.", "HSE06+D3(BJ)": "Single points on r²SCAN+rVV10's structures, at 510 eV, with the search for lower electronic states. D3 has its published weights, under which its coefficients can jump along a path, so the barriers are HSE06's without it. Only each route's highest saddle was repeated.", "search": "The learned potential PET-MAD-S v1.6.0 and then PET-OMat-S v1.0.0, corrected to this case's 185 r²SCAN+rVV10 points, proposed the structures. From 6 unlike places it found 7 sites and traced 7 paths between sites. Exchange with the surface's atoms isn't covered. Every energy here is DFT's, but which sites a saddle joins, and the stability of each point in other directions, rest on that corrected potential. Two uncorrected potentials also relaxed starts on and between the surface's caps. DFT tried 2 proposals of theirs, which gave no site under the lowest until then. Routes that stop at a minimum beneath the surface weren't sought.", "left_out": "The energies have no zero-point or thermal part, and no spin–orbit coupling. The cell is neutral, and the surface has no defects but those named."}, "known_errors": ["Against 87 measured barriers on flat faces, mostly of metals, r²SCAN+rVV10's median error is 26% (0.08 eV), more often too high than too low, which misses our mark of 20%. Between cases that share an adatom or a substrate and differ by over 0.1 eV, it has the right order in 169 of 186 pairs, with a mean error of 47% of the mean difference. The measurements have errors too, and those of different laboratories sometimes differ severalfold. Only 9 of them aren't on metals (Ge(001), Si(001), TiO2(110), graphene), and there the median error is 31% (0.09 eV), or 26% in PBEsol.", "Against 26 measured adsorption energies of metal atoms, nearly all on metals, r²SCAN+rVV10's median error is 26% (0.53 eV; always guessing the measured median gives 15%), and it binds too strongly in 21. That misses our mark of 10%.", "A harder search from other starts, begun on another potential, was made for 19 random cases of this sort (4 slower ones, on the less symmetric faces above all, had not ended, and may do worse). It changed 1 of 18 barriers by over 0.03 eV (+0.12 eV), and 3 more had a value in only one of the searches. Rearranged structures are only met by chance, and it met one over 0.1 eV below the usual search's lowest in 4 of those cases. In one its lowest site was 0.1 eV (3%) lower.", "Thicker or wider slabs of this sort weren't tried with an adatom."], "meanings": "An adsorption energy is from the clean slab and the free atom, and is negative where the atom binds. A barrier for hopping is the highest saddle on the lowest route that was found from the adatom's lowest site to a copy of it, less that site's energy. A structure counts as rearranged, and not as a site, if an atom of the slab has left its place, or if the adatom lies over 2 Å below where it would touch the slab from above (by covalent radii). Hydrogen isn't counted in that height, and at a site the hydrogens may have turned, and one may have left its atom, by up to 4.2 Å.", "doubts": ["Some of these results are doubtful; see the notes after them."], "energies_eV": {"barrier for hopping, in the easiest direction": {"r²SCAN+rVV10": 0.03, "rev-vdW-DF2": 0.005, "PBEsol": 0.014, "HSE06": 0.024}, "adsorption energy at the search's lowest site": {"r²SCAN+rVV10": -0.498, "rev-vdW-DF2": -0.442, "PBEsol": -0.401, "HSE06+D3(BJ)": -0.551}, "adsorption energy in a structure with a surface bond to H opened": {"r²SCAN+rVV10": -0.416, "rev-vdW-DF2": -0.487, "PBEsol": -0.543}}, "agreement_between_methods": ["The barrier for hopping spans 0.025 eV among these 4 methods, or 137% of their mean size.", "The adsorption energy spans 0.150 eV among these 4 methods, or 32% of their mean size.", "The adsorption energy in a structure with a surface bond to H opened spans 0.127 eV among these 3 methods, or 26% of their mean size.", "They agree on the sign of each energy that more than one of them gives."], "rates_per_second": {"about": "At 25, 100, 250 and 400 °C, for crossing one copy of that saddle from the site that its barrier counts from, by transition-state theory with no tunnelling or recrossing. The prefactors haven't been checked against measurements, and an error of 0.1 eV in a barrier changes a rate 49-fold at 25 °C and 5.6-fold at 400 °C.", "hopping, in the easiest direction": {"prefactor": "6.2e12, 7.8e12, 1.1e13, 1.4e13 (assumed to be kT/h, so these rates may be tenfold off or more)", "note": "The barrier is under 3 kT from 25 °C in r²SCAN+rVV10, rev-vdW-DF2, PBEsol and HSE06. The motion is then no longer by separate hops, and the rate is only a scale.", "r²SCAN+rVV10": "1.9e12, 3.1e12, 5.6e12, 8.4e12", "rev-vdW-DF2": "5.1e12, 6.7e12, 9.8e12, 1.3e13", "PBEsol": "3.6e12, 5.0e12, 8.0e12, 1.1e13", "HSE06": "2.4e12, 3.7e12, 6.4e12, 9.3e12", "fastest_over_slowest": "2.6, 2.2, 1.7, 1.5"}}, "routes_in_r²SCAN+rVV10": {"barrier for hopping, in the easiest direction": "Routes of this height span the whole plane. On the corrected potential one of them has 5 moves, of 0.7, 0.6, 0.4, 0.6 and 0.7 Å, and advances by (1.3, -2.2) Å."}, "sites_and_saddles_in_r²SCAN+rVV10": {"lowest site": {"nearest_neighbours_A": "1 H at 2.25, 4 H at 3.37, 2 H at 3.38, 1 C at 3.38", "height_over_the_clean_slab's_outermost_atom_A": 2.25, "most_displaced_atom_of_the_slab": "C, by 0.03 Å", "adatom's_Bader_charge_e": -0.03, "adatom's_Hirshfeld_moment_muB": 1.76, "cell's_moment_muB": 2.0, "highest_filled_and_lowest_empty_level_at_the_sampled_k_points_from_the_vacuum_eV": {"r²SCAN+rVV10": [-4.23, -3.29], "HSE06+D3(BJ)": [-4.42, -2.97]}, "atoms_around_the_adatom_A": "Sn 0.00 0.00 0.00; H 0.00 0.00 -2.25; H -1.25 -2.17 -2.25; H -2.51 0.00 -2.25; H 1.26 -2.17 -2.25; H -1.25 2.18 -2.25; H 2.52 0.00 -2.25; H 1.26 2.18 -2.25; C 0.00 0.00 -3.38; C 0.00 -1.45 -3.84; C -1.26 0.73 -3.84; C 1.26 0.73 -3.84; C -1.25 -2.17 -3.36; C -2.51 0.00 -3.36; C 1.26 -2.17 -3.36; C -1.25 2.18 -3.36; C 2.52 0.00 -3.36; C 1.26 2.18 -3.36"}, "saddle of the hop": {"energy_over_the_lowest_site_eV": 0.03, "nearest_neighbours_A": "1 H at 2.62, 2 H at 2.69, 1 C at 3.62, 1 H at 3.62, 1 H at 3.63, 2 C at 3.66", "height_over_the_clean_slab's_outermost_atom_A": 2.23, "most_displaced_atom_of_the_slab": "C, by 0.01 Å", "adatom's_Bader_charge_e": -0.01, "adatom's_Hirshfeld_moment_muB": 1.74, "cell's_moment_muB": 2.0, "highest_filled_and_lowest_empty_level_at_the_sampled_k_points_from_the_vacuum_eV": {"r²SCAN+rVV10": [-4.2, -3.34], "HSE06+D3(BJ)": [-4.38, -3.02]}, "adatom's_rough_share_of_the_motion_along_the_path": 1.0, "atoms_around_the_adatom_A": "Sn 0.00 0.00 0.00; H -1.19 0.69 -2.23; H 0.07 -1.50 -2.23; H 1.34 0.69 -2.23; C -1.18 0.69 -3.35; H -2.43 -1.49 -2.23; H 0.07 2.86 -2.23; C 0.07 -1.49 -3.34; C 1.33 0.69 -3.34; H 2.59 -1.49 -2.23; C -1.18 -0.76 -3.82; C 0.07 1.42 -3.82; C 1.33 -0.76 -3.82"}, "structure with a surface bond to H opened": {"found": "Apart from the search, by a relaxation that began with the atom inside such a bond. Here one C–H bond has gone from 1.10 to 3.10 Å, with that H 1.78 Å from the adatom. Any other method relaxed this structure.", "nearest_neighbours_A": "1 H at 1.78, 1 C at 2.31", "height_over_the_clean_slab's_outermost_atom_A": 1.24, "most_displaced_atom_of_the_slab": "H, by 2.26 Å, with its neighbours 1 Sn at 1.78 Å", "adatom's_Hirshfeld_moment_muB": 0.0, "atoms_around_the_adatom_A": "Sn 0.00 0.00 0.00; H 1.50 0.90 0.35; C 0.12 0.08 -2.30; H -1.16 -2.13 -1.25; H -2.43 0.07 -1.25; H 1.38 -2.10 -1.23; H -1.14 2.27 -1.23; H 2.66 0.08 -1.25; H 1.39 2.28 -1.25; C 0.12 -1.37 -2.82; C -1.14 0.80 -2.82; C 1.37 0.80 -2.82; C -1.14 -2.11 -2.35; C -2.40 0.08 -2.35; C 1.37 -2.10 -2.35; C -1.14 2.26 -2.35; C 2.64 0.08 -2.35; C 1.38 2.26 -2.35; C -2.40 -1.38 -2.84; C 2.63 -1.37 -2.83; C 0.12 2.98 -2.83"}}, "in_the_other_searches": {"rev-vdW-DF2": {"lowest site": {"nearest_neighbours_A": "1 H at 2.30, 1 H at 3.39, 2 H at 3.40, 3 H at 3.41, 1 C at 3.44", "size_of_the_adatom's_moment_muB": 1.76}, "saddle of the easiest hop": {"nearest_neighbours_A": "1 H at 2.34, 1 H at 3.06, 1 H at 3.20, 1 H at 3.30, 1 C at 3.46", "size_of_the_adatom's_moment_muB": 1.75}}}, "clean_surface": {"band_edges_on_a_Γ_centred_3x3_mesh_from_the_vacuum_eV": {"r²SCAN+rVV10": [-3.81, -0.71], "HSE06+D3(BJ)": [-4.24, -0.72]}, "the_same_at_the_k_points_of_the_adatom's_runs,_which_can_miss_the_edges": {"r²SCAN+rVV10": [-3.81, -0.7], "HSE06+D3(BJ)": [-4.24, -0.72]}}, "free_atom": {"moment_muB": {"r²SCAN+rVV10": 2.0, "rev-vdW-DF2": 2.0, "PBEsol": 2.0, "HSE06+D3(BJ)": 2.0}, "has_fractional_occupations_in": ["rev-vdW-DF2", "PBEsol"]}, "notes_on_the_results": {"doubts": ["The search's lowest site opens no bond of the surface's caps. A separate start, with the atom inside one of the surface's bonds to H, ended with one C–H bond open, 0.08 eV higher in r²SCAN+rVV10. In PBEsol it's over 0.05 eV lower. That is only a local minimum, and other such structures, which can be far lower, weren't sought.", "The search in r²SCAN+rVV10 and rev-vdW-DF2 ended with a site or path that DFT hadn't converged and that might change a barrier.", "In r²SCAN+rVV10 the routes are those of an earlier round of the search. The last round's corrected potential lost one of them, or put its site or top at a point that DFT hadn't converged, within 0.1 eV."]}, "run_times": ["r²SCAN+rVV10 relaxation of a clean slab (128 atoms): 45 s on 16 vCPUs (AMD EPYC).", "search for sites and paths on the learned potential PET-MAD-S v1.6.0 (129 atoms): 99 s on 16 vCPUs (AMD EPYC).", "r²SCAN+rVV10 single points that steer the search in the DFT code, 8 runs (129 atoms): 12 to 32 s each on one H100.", "search for sites and paths on the learned potential PET-OMat-S v1.0.0, corrected to the DFT points so far, 21 runs (129 atoms): 195 to 4,313 s each on 16 vCPUs (AMD EPYC, Intel Xeon).", "r²SCAN+rVV10 points that settle a minimum, and its search for lower states, in the DFT code, 13 runs (129 atoms): 47 to 144 s each on one H100.", "r²SCAN+rVV10 points that settle a saddle, and its search for lower states, in the DFT code, 13 runs (129 atoms): 37 to 274 s each on one H100.", "search for sites between the caps, on the learned potential PET-MAD-S v1.6.0 (129 atoms): 65 s on 16 vCPUs (AMD EPYC).", "search for sites between the caps, on the learned potential PET-OMat-S v1.0.0 (129 atoms): 122 s on 16 vCPUs (AMD EPYC).", "r²SCAN+rVV10 single point of a clean slab, with the search for lower states, in the DFT code (128 atoms): 45 s on 16 vCPUs (AMD EPYC).", "r²SCAN+rVV10 states of a free atom in the DFT code (1 atoms): 259 s on 8 vCPUs (AMD EPYC).", "r²SCAN+rVV10 single point of a clean slab, for its band edges, in the DFT code (128 atoms): 9 s on one H200.", "rev-vdW-DF2 relaxation of a clean slab, 2 runs (128 atoms): 20 to 63 s each on 16 vCPUs (AMD EPYC).", "rev-vdW-DF2 points that settle a minimum, and its search for lower states, in the DFT code, 9 runs (129 atoms): 24 to 116 s each on one H100.", "PBEsol relaxation of a clean slab, 2 runs (128 atoms): 10 to 36 s each on 16 vCPUs (AMD EPYC).", "PBEsol points that settle a minimum, and its search for lower states, in the DFT code, 3 runs (129 atoms): 24 to 50 s each on one H100.", "r²SCAN+rVV10 single points for the adatom's vibrations in the DFT code, 2 runs (129 atoms): 25 to 26 s each on one H100.", "rev-vdW-DF2 single point of a clean slab, with the search for lower states, in the DFT code (128 atoms): 54 s on 16 vCPUs (AMD EPYC).", "rev-vdW-DF2 states of a free atom in the DFT code (1 atoms): 86 s on 8 vCPUs (AMD EPYC).", "rev-vdW-DF2 points that settle a saddle, and its search for lower states, in the DFT code, 12 runs (129 atoms): 51 to 217 s each on one H100.", "rev-vdW-DF2 single points that steer the search in the DFT code, 2 runs (129 atoms): 14 to 17 s each on one H100.", "PBEsol single point of a clean slab, with the search for lower states, in the DFT code (128 atoms): 37 s on 16 vCPUs (AMD EPYC).", "PBEsol states of a free atom in the DFT code (1 atoms): 78 s on 8 vCPUs (AMD EPYC).", "PBEsol points that settle a saddle, and its search for lower states, in the DFT code, 2 runs (129 atoms): 33 to 42 s each on one H100.", "HSE06+D3(BJ) single point of a clean slab, with the search for lower states, in the DFT code (128 atoms): 29 s on one H200.", "HSE06+D3(BJ) states of a free atom in the DFT code (1 atoms): 126 s on 8 vCPUs (AMD EPYC).", "HSE06+D3(BJ) single point of a clean slab, for its band edges, in the DFT code (128 atoms): 12 s on one H200.", "HSE06+D3(BJ) single points, with the search for lower states, in the DFT code (129 atoms): 57 s on one H100."]}